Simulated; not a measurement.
{"formula": "Y2CS", "space_group": "R-3m", "property": "band gap", "method": {"name": "HSE06, without phonons or spin–orbit coupling, but for the values that name the coupling", "program": "dft"}, "notes": ["The change that spin–orbit coupling makes to the gap is from HSE06 made self-consistent with it.", "Coordinates of k are in the reciprocal axes of the conventional cell."], "values": {"band_gap_eV": 0.43, "gap_type": "indirect", "valence_top_at": "Γ", "conduction_bottom_at": "zone-boundary point k = (0, 0.5, 1)", "least_direct_gap_eV": 0.74, "least_direct_gap_at": "zone-boundary point k = (0, 0.5, 1)", "band_gap_with_spin_orbit_eV": 0.41, "least_direct_gap_with_spin_orbit_eV": 0.73}, "structure": {"cell": {"a": 3.72, "c": 19.074}, "sites": [["Y", "6c", 0, 0, 0.263], ["C", "3a", 0, 0, 0], ["S", "3b", 0, 0, 0.5]], "relaxed_in": "r²SCAN", "starting_structure": "a calculated one from the Alexandria database"}, "ground_state": {"method": "r²SCAN", "program": "dft", "energy_above_hull_meV_per_atom": 0, "band_gap_eV": 0.12, "magnetic_order": "none"}, "notes_on_the_results": {"on_the_method": {"known_error": "In our tests on 27 semiconductors to which it gave under 1 eV, HSE06 missed the measured gap by 0.2 eV on average."}}, "run_times": {"this_property": ["HSE06 single point with band energies, 2 runs (4 atoms, 196 k-points): 10 s (bands at 1 k-point) and 18 s (bands at 5 k-points) on 16 vCPUs.", "r²SCAN+SOC single point with band energies (4 atoms, 196 k-points, with a search for the band edges over many further k-points): 11 s on 4 vCPUs (AMD EPYC).", "HSE06+SOC single point with band energies, 2 runs (4 atoms, 196 k-points): 53 s (bands at 1 k-point) and 75 s (bands at 5 k-points) on 16 vCPUs (AMD EPYC).", "Together these used 42 vCPU-minutes."]}}